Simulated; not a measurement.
{"material": "amorphous Ba₀.₆Al₀.₄O₁.₂ on Si", "family": "amorphous insulators on silicon, germanium and other cubic channels", "design": {"channel": "Si", "host": "Ba", "guest": "Al", "share": 0.4, "nitrogen": 0}, "what": "band alignment of amorphous Ba₀.₆Al₀.₄O₁.₂ and Si(001), as the mean of 10 stacks", "method": "A stack is periodic, with two abrupt interfaces on Si(001), and has no native oxide, interlayer or hydrogen. No fixed charge is added. The insulator has just enough extra anions to take the electrons of the faces' cut bonds. The insulator was melted and quenched between the faces by the learned potential PET-MAD, with every mass set to 25 u, under restraints that keep the channel whole, its back bonds free of anions, the anions apart and the film unpolarised. Then r²SCAN relaxed it for up to about eight steps at one k-point, with the channel's inner planes held, and lined up the two sides by the potentials at their atoms. The insulator's edges are medians over 6 cells of the glass alone, which PET-MAD quenched and r²SCAN relaxed. They are from PBE0 with 1/ε∞ of exact exchange, in one snapshot of PET-MAD's zero-point and 300 K vibrations. The channel's edges are HSE06's at r²SCAN's lattice, with the valence edge raised as spin–orbit coupling raises r²SCAN's. The code is our DFT code, but for the channel's lattice and spin–orbit shift and the glass's ε∞, which are VASP's. VASP is version 6.6.1, in our patched build r9 for the channel, and our patched build r10 for the permittivity. Stacks and cells of the glass are tested by their structures, with limits of our own, and those that fail are left out of the means. A stack fails if no chain of bonds leads through its insulator, if it holds a molecule of N₂, or if it partly crystallised. A cell of the glass fails for either of the last two reasons, and also counts as partly crystallised if neighbouring cations' bond-order vectors q₆ overlap by over 0.5 on average. One with a bond between two anions is also run in r²SCAN on 2×2×2 k-points, and fails unless it has a gap of at least 0.5 eV there. Any that fail several tests are counted under only one. The method's own check against measurements was made without these tests. PET-MAD gives forces in two ways, as the gradient of its energy and by a quicker direct prediction, which needn't agree with it. The glass alone was quenched with the gradient. The stacks, and the glasses in the method's own check against measurements, were quenched with the direct forces. On average, the middles of the stacks' films are 88% as dense as the glass. The optical permittivity is from r²SCAN in VASP.", "check_against_measurements": {"summary": "This method failed its check, against internal photoemission from one group on 12 channels and photoemission from seven groups on silicon. Between channels, a change in the insulator's conduction edge over the channel's valence edge was 0.68 eV off (root mean square), where 0.5 was allowed and predicting no change gives 0.70. A change of insulator was 0.69 eV off for electrons, against 0.64, and 0.87 for holes, against 0.92. Without silica, both were about twice as far off as predicting no change. Against internal photoemission, the conduction edges of insulators other than silica lay 0.5 eV too low on silicon, on average, and 0.5 eV too high on germanium. Barriers for holes were 0.7 eV too high on average, and Al₂O₃'s and HfO₂'s on silicon 0.9 to 2.3 eV too high. Nine of the alloy channels weren't compared, SiGe among them. The channel's gap, which the barrier for electrons subtracts, is unchecked, as are the density, the permittivity and the bonds.", "properties": {}}, "caveats": ["The potential feels no long-range field, and it sets where the ions near the interface end up, and so the interface's dipole. Melting eight pairs again in r²SCAN moved their mean barriers by up to 0.7 eV, and the standard errors leave that out.", "A stack has a gap if r²SCAN gives it over 0.3 eV at its one k-point. The others are averaged in, and the mean is unsound if they are the majority.", "By our own rule, a cell is partly crystallised if its cations' strongest Bragg peak is over half a perfect crystal's. Glassy ones have 0.15 to 0.4 of it, and some lie between.", "The hybrid's gaps of these glasses can miss those of real films by about 2 eV either way. Silica's is 9.9 eV against a measured 8.9 (Afanas'ev and Stesmans, 2000)."], "percent_of_stacks_with_a_gap": 90.0, "channel_gap_ev": 1.117, "values": {"electron_barrier_ev": 1.59, "hole_barrier_ev": 2.612, "insulator_gap_ev": 5.318, "density_g_cm3": 4.589, "optical_permittivity": 3.132}, "standard_errors_of_sampling": {"electron_barrier_ev": 0.136, "hole_barrier_ev": 0.145, "insulator_gap_ev": 0.176, "density_g_cm3": 0.02, "optical_permittivity": 0.014}, "standard_deviation_between_stacks_ev": 0.314, "with_the_glass_edges_from": {"r2scan": {"electron_barrier_ev": 0.935, "hole_barrier_ev": 1.288}, "hse06": {"electron_barrier_ev": 1.132, "hole_barrier_ev": 1.994}, "dielectric_dependent_pbe0_at_rest": {"electron_barrier_ev": 1.656, "hole_barrier_ev": 2.784}}, "tests_of_the_structures": {"stacks": {"calculated": 10, "passed": 10}, "cells_of_the_glass": {"calculated": 6, "passed": 6}}, "definitions": "The barrier for holes is the channel's valence edge less the insulator's, and that for electrons is the insulator's conduction edge less the channel's. By our own rule, the glass's valence edge passes over one filled level for every 20 anions, which in oxides usually puts it 0.2 to 0.7 eV under the highest, and with nitrogen can put it further. Its conduction edge passes over up to as many empty levels that are spread over fewer than ten atoms.", "run_times": ["r²SCAN and HSE06 on the channel's crystal in our DFT code (8 atoms): 26 s on 16 vCPUs (Intel Xeon).", "melt and quench of the insulator on the channel with PET-MAD, 10 runs (214 atoms): 569 to 1,355 s each on 16 vCPUs (AMD EPYC, Intel Xeon).", "r²SCAN relaxation of the stack in our DFT code, 10 runs (214 atoms): 150 to 335 s each on 16 vCPUs (AMD EPYC, Intel Xeon).", "melt, quench and vibrations of the glass with PET-MAD, on its energy's gradient, 6 runs (99 atoms): 3,302 to 3,413 s each on 4 vCPUs (AMD EPYC).", "r²SCAN relaxation of the glass in our DFT code, 6 runs (99 atoms): 122 to 548 s each on 16 vCPUs (AMD EPYC).", "levels of the glass in our DFT code, once with HSE06 and twice with dielectric-dependent PBE0, 6 runs (99 atoms): 200 to 406 s each on 16 vCPUs (AMD EPYC)."]}